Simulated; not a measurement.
{"formula": "Tl2CdMnBr6", "space_group": "R-3", "property": "magnetic ground state among collinear orders", "method": {"name": "r²SCAN+U+rVV10 (U = 1.7 eV on Mn)", "program": "dft", "known_error": "On oxides and halides with a U in our tests, it told rightly whether a magnet has a net moment or is an antiferromagnet in 158 of 184, missed measured ordered moments by 0.3 μB on average, and gave an order to 10 of 11 that really have none. Its competing phases and elements may have used any of our builds. Put on one zero, their energies agreed within 0.13 meV per atom in nine of ten, but about one magnetic run in fifty ended in another state."}, "notes": ["The moments are spins alone, and a site's is that within a sphere whose radius is about 0.4 of its atom's shortest bond.", "The values with spin–orbit coupling rest on a further run, with no atom moved and the spins started along c. All the others leave it out.", "In our tests on five chlorides and bromides, the gap in r²SCAN with a U was up to 1.5 eV too narrow."], "caution": "Some of these results are doubtful; see the notes after them.", "values": {"magnetic_order": "antiferromagnetic", "kind_of_order_is_decided_in_this_method": true, "net_moment_μB_per_formula_unit": 0.0, "site_moments_μB": {"Mn": [4.53, -4.53]}, "with_spin_orbit": {"sizes_of_spin_moments_μB": {"Mn": 4.53}}, "without_it_on_the_same_k_points": {"sizes_of_spin_moments_μB": {"Mn": 4.53}}, "list_of_orders": [{"order": "the ground state's order (spins opposed in 2/3 of the Mn–Mn pairs at 7.42 Å)", "energy_meV_per_magnetic_atom": -7.8}, {"order": "spins opposed in all of the Mn–Mn pairs at 7.42 Å", "energy_meV_per_magnetic_atom": -6.4}, {"order": "spins opposed in 1/3 of the Mn–Mn pairs at 7.42 Å", "energy_meV_per_magnetic_atom": -5.3}, {"order": "parallel spins", "energy_meV_per_magnetic_atom": 0}]}, "structure": {"cell": {"a": 7.608, "c": 17.936}, "sites": [["Tl", "6c", 0, 0, 0.2531], ["Cd", "3a", 0, 0, 0], ["Mn", "3b", 0, 0, 0.5], ["Br", "18f", 0.007, 0.4345, 0.2495]], "relaxed_in": "r²SCAN+U+rVV10 (U = 1.7 eV on Mn)", "starting_structure": "a calculated one from the Alexandria database"}, "ground_state": {"method": "r²SCAN+U+rVV10", "program": "dft", "energy_above_hull_meV_per_atom": 51}, "notes_on_the_results": {"notes": ["By their coarse meshes of k-points, the list's energies can be several meV off.", "Spins are opposed in 2/3 of the Mn–Mn pairs at 7.42 Å and in 2/3 at 7.61 Å. The spins form alternating (012) layers, 5.3 Å apart. With its spins parallel, the net moment is 5.00 μB per formula unit, which counts the spin outside the spheres too.", "This is the lowest state found from four collinear starts. The list's distances and energies, per Mn, are from rougher runs with fewer k-points, on the structure relaxed from parallel spins. With the two compared states relaxed and with the full k-points, this state lies 7.8 meV per Mn below parallel spins."]}}